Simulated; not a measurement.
{"formula": "CsCd(NO2)3", "space_group": "R3", "property": "effective masses", "method": {"name": "r²SCAN without spin–orbit coupling or phonons, as the bare bands' conductivity masses, averaged over each edge's carriers at 300 K", "program": "The DFT code and BoltzTraP2 26.3.1"}, "notes": ["A carrier's mass is the harmonic mean over directions.", "The distance to the next band is the least at one k-point, among the states within 0.1 eV of the edge.", "Coordinates of k are in the reciprocal axes of the conventional cell.", "The remaining notes are on the crystal's structure and ground state.", "The gap in r²SCAN is typically 20 to 30% too narrow, by our tests."], "caution": "Some of these results are doubtful; see the notes after them.", "values": {"electron_mass_mₑ": 20, "electron_masses_by_direction_mₑ": {"in the ab plane": 19, "along c": 24}, "electron_density_of_states_mass_mₑ": 30, "effective_density_of_conduction_states_at_300_K_per_cm3": 4.1e+21, "conduction_bottom_at": "near k = (0.87, −0.45, 0.22)", "distance_to_the_next_conduction_band_eV": 0.02, "hole_mass_mₑ": 1.9, "hole_density_of_states_mass_mₑ": 7.5, "effective_density_of_valence_states_at_300_K_per_cm3": 5.1e+20, "valence_top_at": "Γ", "distance_to_the_next_valence_band_eV": 0.0}, "structure": {"cell": {"a": 7.731, "c": 9.396}, "sites": [["Cs", "3a", 0, 0, 0], ["Cd", "3a", 0, 0, 0.4632], ["N", "9b", 0.1776, 0.3869, 0.3056], ["O", "9b", 0.0098, 0.2348, 0.2854], ["O", "9b", 0.1042, 0.7253, 0.4077]], "relaxed_in": "r²SCAN", "starting_structure": "a measured one from the Crystallography Open Database"}, "ground_state": {"method": "r²SCAN", "program": "dft", "energy_above_hull_meV_per_atom": 101, "magnetic_order": "none"}, "notes_on_the_results": {"notes": ["Two bands meet at the valence top.", "The remaining notes are on the crystal's structure and ground state.", "Learned potentials relaxed some other structures of this formula and put them higher, and DFT didn't calculate them, so one may still be lower."], "on_the_method": {"known_error": "We have no test on bands as narrow as its electrons', whose masses depend strongly on the functional, and whose real carriers often hop as small polarons, while in our tests the holes' masses of nine semiconductors were 13% off HSE06's."}}, "run_times": {"this_property": ["r²SCAN single point with band energies, 2 runs (11 atoms, 54 k-points): 9 s (bands at 2 k-points) and 16 s (bands at 59 k-points) on 4 vCPUs (AMD EPYC).", "r²SCAN single point with band energies, 4 runs (11 atoms, 54 k-points): from 15 s (bands at 320 k-points) to 18 s (bands at 295 k-points) on 16 vCPUs (AMD EPYC), summing to 65 s.", "BoltzTraP2, band interpolation and Boltzmann transport (11 atoms, 5 bands, 579 irreducible k-points): 8 s on 4 vCPUs (AMD EPYC).", "Together these used 20 vCPU-minutes."]}}